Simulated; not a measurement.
{"formula": "MgSn", "space_group": "Amm2", "property": "Bader charges", "method": {"name": "r²SCAN, with Bader's analysis of the density", "program": "our DFT code", "known_error": "In our tests on over 100 crystals, our DFT code's and VASP's mean charges of an element differed by 0.01 e in the median, and by about 0.3 e at most, in perchlorates, where our DFT code's match a calculation with all the electrons."}, "notes": ["Sites are numbered by element in the order of the structure's list, and are given only where an element's atoms differ by 0.05 e or more.", "A Bader charge is not an oxidation state: in a salt it's usually smaller, and in an alloy it also counts how the atoms share the space.", "Our own script averages the atoms' charges, and gives any maximum of the density on a bond between two like atoms of a non-metal or metalloid to those atoms.", "Electrons between the atoms, as in an electride, count as an atom's unless the density has a maximum there.", "The values leave out spin–orbit coupling.", "The remaining notes are on the crystal's structure and ground state.", "r²SCAN puts grey tin, the reference for Sn, about 0.1 eV per atom too far below white tin, the metal (against the real difference in Mehl et al., arXiv:2010.07168). So a metal's formation energy can be about 0.1 eV too high for each Sn atom, as our fit to measured intermetallics also finds, with a wide scatter. That changes its energy above the hull only where elemental Sn is a competing phase."], "caution": "The crystal's structure or ground state is in some doubt; see the notes after the results.", "structure": {"cell": {"a": 4.948, "b": 3.341, "c": 17.394}, "sites": [["Mg", "2a", 0, 0, 0], ["Mg", "2a", 0, 0, 0.3388], ["Mg", "2b", 0.5, 0, 0.122], ["Sn", "2a", 0, 0, 0.6547], ["Sn", "2b", 0.5, 0, 0.4656], ["Sn", "2b", 0.5, 0, 0.7815]], "relaxed_in": "r²SCAN", "starting_structure": "a calculated one from the Alexandria database"}, "values": {"mean_charges_e": {"Mg": 1.4, "Sn": -1.4}, "charges_of_unlike_sites_e": {"Mg1": 1.43, "Mg2": 1.3, "Mg3": 1.49, "Sn1": -1.37, "Sn2": -1.76, "Sn3": -1.09}, "mean_basin_volumes_Å3": {"Mg": 8.7, "Sn": 39.3}}, "ground_state": {"method": "r²SCAN", "program": "our DFT code", "energy_above_hull_meV_per_atom": 174, "magnetic_order": "none"}, "notes_on_the_results": {"notes": ["The remaining notes are on the crystal's structure and ground state.", "Another structure of this formula, one from the Materials Project in space group R-3m, lies 70 meV per atom below the crystal."]}, "run_times": {"this_property": ["Our DFT code, r²SCAN single point with Bader charges (6 atoms, 560 k-points): 12 s on 4 vCPUs (AMD EPYC)."]}}